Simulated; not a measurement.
{"formula": "Sc6MnRu5", "space_group": "Immm", "property": "magnetic ground state among collinear orders", "method": {"name": "r²SCAN", "program": "dft", "known_error": "On metals of V to Ni other than oxides and halides in our tests, it told rightly whether a magnet has a net moment or is an antiferromagnet in 82 of 96, made strong magnets' net moments 14% too large on average, and gave moments to 13 of 22 that have no magnetic order. Its competing phases and elements may have used any of our builds. Put on one zero, their energies agreed within 0.13 meV per atom in nine of ten, but about one magnetic run in fifty ended in another state."}, "notes": ["The moments are spins alone, and a site's is that within a sphere whose radius is about 0.4 of its atom's shortest bond.", "A label such as Sc1 counts that element's sites, in the structure's order.", "Plain r²SCAN's moments in the antiferromagnetic metals that we tested were about right where the measured ones are large, but 1 to 2 μB too high where those are about 2 μB or less. Plain r²SCAN also gives moments, small or large, to many metals that have no magnetic order."], "caution": "Some of these results are doubtful; see the notes after them.", "structure": {"cell": {"a": 4.546, "b": 6.458, "c": 13.618}, "sites": [["Sc", "4g", 0, 0.2637, 0], ["Sc", "8l", 0, 0.2427, 0.3281], ["Mn", "2b", 0, 0.5, 0.5], ["Ru", "2c", 0.5, 0.5, 0], ["Ru", "4i", 0, 0, 0.1595], ["Ru", "4j", 0.5, 0, 0.3322]], "relaxed_in": "r²SCAN", "starting_structure": "a calculated one from the Alexandria database"}, "values": {"magnetic_order": "antiferromagnetic", "kind_of_order_is_decided_in_this_method": true, "net_moment_μB_per_formula_unit": 0.0, "site_moments_μB": {"Sc1": [0.06, -0.06], "Mn": [3.89, -3.89], "Ru2": [0.07, -0.07], "Ru3": [0.05, -0.05]}, "list_of_orders": [{"order": "the ground state's order (spins opposed in none of the Mn–Mn pairs at 4.54 Å, all at 6.47 Å and half at 7.87 Å)", "energy_meV_per_magnetic_atom": -36}, {"order": "spins opposed in all of the Mn–Mn pairs at 4.54 Å, all at 6.47 Å and half at 7.87 Å", "energy_meV_per_magnetic_atom": -28}, {"order": "spins opposed in none of the Mn–Mn pairs at 4.54 Å, none at 6.47 Å and all at 7.87 Å", "energy_meV_per_magnetic_atom": -18.5}, {"order": "spins opposed in all of the Mn–Mn pairs at 4.54 Å, none at 6.47 Å and half at 7.87 Å", "energy_meV_per_magnetic_atom": -11.8}, {"order": "parallel spins", "energy_meV_per_magnetic_atom": 0}]}, "ground_state": {"method": "r²SCAN", "program": "dft", "energy_above_hull_meV_per_atom": 0}, "notes_on_the_results": {"notes": ["By their coarse meshes of k-points, the list's energies can be several meV off.", "Spins are parallel out to 4.55 Å, and opposed in all of the Mn–Mn pairs at 6.46 Å and in half at 7.87 Å. The spins form alternating (011) layers, 5.8 Å apart.", "This is the lowest state found from five collinear starts. The list's distances and energies, per Mn, are from rougher runs with fewer k-points, on the structure relaxed from parallel spins. With the two compared states relaxed and with the full k-points, this state lies 39 meV per Mn below parallel spins."]}}